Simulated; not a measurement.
{"formula": "C9H8CuN4O3", "space_group": "P-1", "property": "electric field gradients and quadrupole couplings", "method": {"name": "r²SCAN+rVV10", "program": "dft", "known_error": "In our tests on 74 crystals, none a known magnet or with a U, 83 quadrupole couplings lay typically 10% from the measured ones, but small ones can be far off, and in four salts with nearly degenerate d orbitals Fe's Mössbauer splittings were mostly 1.6 to 3 times too large."}, "notes": ["The gradients are for atoms at rest. Vzz is the tensor's principal value of largest size. A coupling is the size of eQVzz/h, for the isotope's tabulated quadrupole moment Q (Stone, IAEA, INDC(NDS)-0833, 2021). A site's number counts its element's sites in the structure's order.", "The gradients are those of the magnetic state, whose order, uneven filling of the orbitals or slight distortion can give a site a gradient or an asymmetry that the structure's symmetry forbids. Where it makes a site's atoms differ, the largest is given. An NQR line leaves out the hyperfine field of that order, which would split it.", "Our tests had no ²H, and no ¹⁴N in a molecule. Where water or a CH₃, NH₃ or NH₄ group turns, a measured coupling is an average, and can be far smaller.", "The remaining notes are on the crystal's structure and ground state.", "r²SCAN makes azides too stable beside N₂. So an azide can seem stable though the real one would release energy by giving off N₂.", "Without a U, the gap in r²SCAN+rVV10 of a compound with moments on an open d shell can be several times too narrow.", "r²SCAN+rVV10 can choose the wrong magnetic order, or give one to a crystal that really has none."], "caution": "Some of these results are doubtful; see the notes after them.", "structure": {"cell": {"a": 6.203, "b": 8.555, "c": 10.511, "alpha": 101.64, "beta": 96.11, "gamma": 104.63}, "sites": [["Cu", "1a", 0, 0, 0], ["Cu", "1d", 0.5, 0, 0], ["C", "2i", 0.0516, 0.5656, 0.7395], ["C", "2i", 0.0883, 0.7368, 0.4439], ["C", "2i", 0.1258, 0.73, 0.8379], ["C", "2i", 0.1347, 0.3627, 0.5718], ["C", "2i", 0.1602, 0.8876, 0.5429], ["C", "2i", 0.1704, 0.5339, 0.2774], ["C", "2i", 0.204, 0.5131, 0.6644], ["C", "2i", 0.2416, 0.6864, 0.3676], ["C", "2i", 0.3296, 0.3144, 0.9206], ["O", "2i", 0.0286, 0.2105, 0.1235], ["O", "2i", 0.2735, 0.1377, 0.8909], ["O", "2i", 0.336, 0.794, 0.8721], ["N", "2i", 0.2164, 0.0078, 0.6259], ["N", "2i", 0.2595, 0.9682, 0.1147], ["N", "2i", 0.3018, 0.0452, 0.2284], ["N", "2i", 0.3394, 0.1151, 0.3369], ["H", "2i", 0.2482, 0.3206, 0.5104], ["H", "2i", 0.1778, 0.3569, 0.9104], ["H", "2i", 0.2474, 0.0955, 0.7949], ["H", "2i", 0.2851, 0.489, 0.2186], ["H", "2i", 0.3748, 0.5933, 0.6778], ["H", "2i", 0.4169, 0.3594, 0.022], ["H", "2i", 0.4128, 0.7661, 0.3812], ["H", "2i", 0.4419, 0.363, 0.8557]], "relaxed_in": "r²SCAN+rVV10", "starting_structure": "a measured one from the Crystallography Open Database"}, "values": {"sites": {"Cu1": {"Vzz_1e21_V_per_m2": -15.4, "asymmetry": 0.12, "Vzz_axis": "at 86° to its shortest bond (to O)", "isotope": "63Cu", "quadrupole_coupling_size_MHz": 81.7, "highest_NQR_line_MHz": 41.0}, "Cu2": {"Vzz_1e21_V_per_m2": -14.5, "asymmetry": 0.13, "Vzz_axis": "at 86° to its shortest bond (to O)", "isotope": "63Cu", "quadrupole_coupling_size_MHz": 77.2, "highest_NQR_line_MHz": 38.7}, "C1": {"Vzz_1e21_V_per_m2": 2.78, "asymmetry": 0.44}, "C2": {"Vzz_1e21_V_per_m2": -2.17, "asymmetry": 0.29}, "C3": {"Vzz_1e21_V_per_m2": 3.48, "asymmetry": 0.44}, "C4": {"Vzz_1e21_V_per_m2": 3.21, "asymmetry": 0.3}, "C5": {"Vzz_1e21_V_per_m2": -3.9, "asymmetry": 0.08}, "C6": {"Vzz_1e21_V_per_m2": 3.23, "asymmetry": 0.05}, "C7": {"Vzz_1e21_V_per_m2": 3.31, "asymmetry": 0.08}, "C8": {"Vzz_1e21_V_per_m2": 3.16, "asymmetry": 0.27}, "C9": {"Vzz_1e21_V_per_m2": 4.11, "asymmetry": 0.11}, "O1": {"Vzz_1e21_V_per_m2": -10.7, "asymmetry": 0.94, "isotope": "17O", "quadrupole_coupling_size_MHz": 6.62, "highest_NQR_line_MHz": 1.77}, "O2": {"Vzz_1e21_V_per_m2": -15.7, "asymmetry": 0.93, "isotope": "17O", "quadrupole_coupling_size_MHz": 9.72, "highest_NQR_line_MHz": 2.6}, "O3": {"Vzz_1e21_V_per_m2": -10.7, "asymmetry": 0.96, "isotope": "17O", "quadrupole_coupling_size_MHz": 6.61, "highest_NQR_line_MHz": 1.76}, "N1": {"Vzz_1e21_V_per_m2": -6.9, "asymmetry": 0.12, "isotope": "14N", "quadrupole_coupling_size_MHz": 3.41, "highest_NQR_line_MHz": 2.66}, "N2": {"Vzz_1e21_V_per_m2": 7.01, "asymmetry": 0.37, "isotope": "14N", "quadrupole_coupling_size_MHz": 3.47, "highest_NQR_line_MHz": 2.92}, "N3": {"Vzz_1e21_V_per_m2": -0.84, "asymmetry": 0.16, "isotope": "14N", "quadrupole_coupling_size_MHz": 0.418, "highest_NQR_line_MHz": 0.33}, "N4": {"Vzz_1e21_V_per_m2": -1.91, "asymmetry": 0.82, "isotope": "14N", "quadrupole_coupling_size_MHz": 0.943, "highest_NQR_line_MHz": 0.902}, "H1": {"Vzz_1e21_V_per_m2": 2.79, "asymmetry": 0.06, "isotope": "2H", "quadrupole_coupling_size_MHz": 0.193, "highest_NQR_line_MHz": 0.147}, "H2": {"Vzz_1e21_V_per_m2": 2.7, "asymmetry": 0.08, "isotope": "2H", "quadrupole_coupling_size_MHz": 0.187, "highest_NQR_line_MHz": 0.144}, "H3": {"Vzz_1e21_V_per_m2": 3.3, "asymmetry": 0.16, "isotope": "2H", "quadrupole_coupling_size_MHz": 0.228, "highest_NQR_line_MHz": 0.18}, "H4": {"Vzz_1e21_V_per_m2": 2.89, "asymmetry": 0.05, "isotope": "2H", "quadrupole_coupling_size_MHz": 0.2, "highest_NQR_line_MHz": 0.152}, "H5": {"Vzz_1e21_V_per_m2": 2.81, "asymmetry": 0.04, "isotope": "2H", "quadrupole_coupling_size_MHz": 0.194, "highest_NQR_line_MHz": 0.148}, "H6": {"Vzz_1e21_V_per_m2": 2.78, "asymmetry": 0.09, "isotope": "2H", "quadrupole_coupling_size_MHz": 0.192, "highest_NQR_line_MHz": 0.148}, "H7": {"Vzz_1e21_V_per_m2": 2.79, "asymmetry": 0.07, "isotope": "2H", "quadrupole_coupling_size_MHz": 0.193, "highest_NQR_line_MHz": 0.148}, "H8": {"Vzz_1e21_V_per_m2": 2.78, "asymmetry": 0.09, "isotope": "2H", "quadrupole_coupling_size_MHz": 0.192, "highest_NQR_line_MHz": 0.149}}}, "ground_state": {"method": "r²SCAN+rVV10", "program": "dft", "energy_above_hull_meV_per_atom": 319, "magnetic_order": "ferromagnetic", "kind_of_order_is_decided_in_this_method": false}, "notes_on_the_results": {"notes": ["By Löwdin's projections, Cu1's d orbitals hold 9.32 electrons, and dxy + dx²−y² − (dxz + dyz)/2 − dz² is −0.58, with z along the axis of Vzz; Cu2's d orbitals hold 9.32 electrons, and dxy + dx²−y² − (dxz + dyz)/2 − dz² is −0.58, with z along the axis of Vzz. These counts move charge from anions to cations, so they compare only between sites with like neighbours, and to about 0.03 electron. A positive imbalance makes Vzz more positive, but uneven p orbitals, which aren't counted, often outweigh it.", "Where the asymmetry is near 1, Vzz's sign and axis say little.", "The remaining notes are on the crystal's structure and ground state.", "Its volume ends 7% smaller than in the measured structure from which it began. The calculation leaves out thermal and zero-point expansion.", "The magnetic order is undecided, since the lowest states are too close to rank with confidence."]}, "run_times": {"this_property": ["r²SCAN+rVV10 single point with electric field gradients (50 atoms, 84 k-points, spin-polarised): 90 s on 16 vCPUs (AMD EPYC).", "r²SCAN+rVV10 single point (50 atoms, 84 k-points, spin-polarised): 94 s on 16 vCPUs (AMD EPYC).", "Together these used 49 vCPU-minutes."]}}